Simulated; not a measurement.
{"material": "amorphous Er₀.₈Ba₀.₂O₀.₈₅N₀.₃₇ on GaN", "family": "amorphous insulators on GaN and silicon carbide", "design": {"channel": "GaN", "host": "Er", "guest": "Ba", "share": 0.2, "nitrogen": 0.3}, "what": "one cell of amorphous Er₀.₈Ba₀.₂O₀.₈₅N₀.₃₇", "formula": "Ba9Er36N16O39", "method": "Quenched from the melt with the learned potential PET-MAD, which also gave the vibrations, and relaxed with its cell in r²SCAN (our DFT code). The gap with vibrations is from one snapshot, so its difference from the gap at rest is noisy. A gap is at Γ. It passes over one filled level for every 20 anions, and up to as many empty ones that are spread over fewer than ten atoms. The optical permittivity is from r²SCAN in VASP.", "check_against_measurements": {"summary": "Barriers for holes were compared with 18 photoemission values from three groups, mostly of simple oxides on GaN. A change of insulator within one group's values was 0.63 eV off, against 1.03 eV for predicting no change, but among the metal oxides alone it was hardly better than predicting no change. Barriers for electrons failed the same check (1.6 eV off, no better than no change), and oxynitrides, the interface's own dipole and the other properties are unchecked.", "properties": {"barrier for holes": {"bar": "missed, with an error in a change of 0.63 eV, where 0.5 was allowed and predicting no change gives 1.03", "least_change_taken_as_resolved": "0.65 eV"}}, "failed": {"barrier for electrons": "an error in a change of 1.63 eV, against a bar of 0.50 and 1.60 for predicting no change"}}, "known_limit": "Against 12 measured cases on GaN and SiC, ten of this method's conduction edges were within about 0.8 eV, as often high as low. MgO's was about 3 eV too low, and that of an oxide of Al and Ti 1.5 eV too high. So a change in the barrier for electrons between insulators was no better than predicting none. Where our DFT code holds a lanthanide's 4f shell in the core, it uses pslibrary's PAW files with an added f projector. That projector was set by agreement with VASP, so a repeat in VASP isn't wholly independent.", "caveats": ["The learned potential treated Er as Y. DFT has Er with its 4f shell in the core, so the edges leave out any 4f levels.", "By our own rule, a cell is partly crystallised if its cations' strongest Bragg peak is over half a perfect crystal's. Glassy ones have 0.15 to 0.4 of it, and some lie between.", "The hybrid's gaps of these glasses can miss those of real films by about 2 eV either way. Silica's is 9.9 eV against a measured 8.9 (Afanas'ev and Stesmans, 2000), and MgO's barriers on GaN are 2.3 eV for holes and 0.1 for electrons, against a measured 1.2 and 2.8 (Supardan and colleagues, 2019)."], "quench_ps": 13.8, "partly_crystallised": false, "density_g_cm3": 7.866, "optical_permittivity_zz": 4.435, "gap_ev": {"r2scan": 2.242, "hse06": 2.923, "dielectric_dependent_pbe0": 3.461, "dielectric_dependent_pbe0_with_vibrations": 3.436}, "cations": {"Ba": {"anions_around": 5.0, "median_bond_angstrom": 2.681}, "Er": {"anions_around": 5.417, "median_bond_angstrom": 2.259}}, "largest_force_left_ev_angstrom": 0.046, "structure_from_learned_potential": {"lattice_angstrom": [[12.087, 0.0, 0.0], [0.0, 12.087, 0.0], [0.0, 0.0, 12.087]], "sites_fractional": [["O", 0.459, 0.4398, 0.165], ["Er", 0.4299, 0.0077, 0.9691], ["N", 0.6837, 0.5217, 0.0509], ["O", 0.543, 0.8633, 0.6277], ["Er", 0.4576, 0.9495, 0.3144], ["Er", 0.2405, 0.7374, 0.3438], ["N", 0.1012, 0.7544, 0.5281], ["Er", 0.432, 0.6937, 0.5729], ["O", 0.939, 0.5855, 0.0583], ["O", 0.7492, 0.3832, 0.518], ["Er", 0.3074, 0.7582, 0.055], ["N", 0.9964, 0.279, 0.2931], ["Er", 0.0711, 0.3531, 0.7992], ["O", 0.0819, 0.0894, 0.1861], ["N", 0.9967, 0.315, 0.6208], ["Ba", 0.9728, 0.877, 0.0985], ["Er", 0.9683, 0.7689, 0.4048], ["Er", 0.1735, 0.2253, 0.3107], ["N", 0.6905, 0.456, 0.7902], ["Er", 0.6086, 0.86, 0.0741], ["O", 0.5162, 0.0196, 0.1414], ["O", 0.9446, 0.521, 0.4062], ["Er", 0.2907, 0.5061, 0.7999], ["Ba", 0.5542, 0.315, 0.8874], ["N", 0.6945, 0.7073, 0.8553], ["O", 0.827, 0.6847, 0.5895], ["Er", 0.2083, 0.9698, 0.1996], ["O", 0.8155, 0.0375, 0.2102], ["N", 0.7588, 0.166, 0.7121], ["Er", 0.7457, 0.8844, 0.2932], ["Er", 0.6317, 0.3989, 0.1793], ["N", 0.0916, 0.8484, 0.293], ["Ba", 0.4971, 0.6292, 0.2737], ["N", 0.9044, 0.3474, 0.8777], ["N", 0.0003, 0.7845, 0.8594], ["N", 0.4761, 0.7621, 0.9909], ["Er", 0.8128, 0.3384, 0.7008], ["O", 0.5327, 0.134, 0.5906], ["O", 0.2581, 0.0736, 0.6303], ["Er", 0.4175, 0.9982, 0.6003], ["Er", 0.8134, 0.5021, 0.9251], ["Ba", 0.4114, 0.2301, 0.1638], ["Ba", 0.0499, 0.4856, 0.2239], ["N", 0.0363, 0.9593, 0.6682], ["O", 0.2266, 0.3212, 0.4526], ["O", 0.0945, 0.0978, 0.4449], ["Er", 0.6736, 0.6087, 0.7019], ["O", 0.4968, 0.6521, 0.7481], ["Er", 0.1521, 0.2214, 0.58], ["Er", 0.1566, 0.9421, 0.526], ["O", 0.3449, 0.8813, 0.4743], ["O", 0.6939, 0.5261, 0.2873], ["O", 0.2242, 0.3343, 0.1719], ["Er", 0.9176, 0.3357, 0.4507], ["O", 0.3395, 0.8355, 0.2293], ["O", 0.3589, 0.6278, 0.4231], ["O", 0.3171, 0.0824, 0.288], ["Er", 0.6586, 0.1223, 0.2053], ["Ba", 0.4022, 0.3856, 0.5403], ["O", 0.4182, 0.4687, 0.9265], ["O", 0.8052, 0.7159, 0.3356], ["O", 0.8391, 0.1597, 0.4572], ["Ba", 0.1292, 0.5313, 0.5537], ["O", 0.2447, 0.6365, 0.9407], ["O", 0.9308, 0.0027, 0.9363], ["Er", 0.8056, 0.8533, 0.8779], ["O", 0.3306, 0.5545, 0.6336], ["Ba", 0.804, 0.1596, 0.9398], ["Er", 0.6385, 0.0374, 0.7334], ["O", 0.1624, 0.4254, 0.9534], ["Er", 0.069, 0.6201, 0.9187], ["O", 0.2559, 0.9343, 0.0185], ["O", 0.6449, 0.246, 0.0746], ["Er", 0.0766, 0.972, 0.8454], ["Er", 0.7154, 0.8259, 0.554], ["O", 0.2516, 0.6212, 0.1831], ["N", 0.6306, 0.9624, 0.9106], ["Er", 0.9778, 0.7789, 0.6747], ["N", 0.7789, 0.9165, 0.6942], ["Er", 0.2947, 0.1676, 0.7959], ["O", 0.4238, 0.9939, 0.7862], ["O", 0.6055, 0.6497, 0.5216], ["O", 0.5794, 0.8249, 0.2622], ["O", 0.0979, 0.5379, 0.7617], ["O", 0.6119, 0.2587, 0.3132], ["Er", 0.2964, 0.4766, 0.0729], ["Er", 0.9506, 0.0955, 0.3202], ["Er", 0.6632, 0.1934, 0.4753], ["Er", 0.7896, 0.6348, 0.1601], ["O", 0.129, 0.1568, 0.8531], ["Ba", 0.066, 0.2454, 0.0457], ["Er", 0.885, 0.0523, 0.6117], ["O", 0.6217, 0.0269, 0.3705], ["N", 0.7776, 0.8107, 0.1122], ["O", 0.8542, 0.9129, 0.4522], ["Er", 0.7651, 0.5636, 0.4442], ["Er", 0.5548, 0.5945, 0.9392], ["O", 0.3925, 0.177, 0.9522], ["Er", 0.5357, 0.8166, 0.8139], ["N", 0.2632, 0.3259, 0.7141]]}, "structure_after_r2scan": {"lattice_angstrom": [[12.04, -0.038, 0.357], [-0.038, 11.73, 0.266], [0.357, 0.266, 12.132]], "sites_fractional": [["O", 0.4565, 0.4221, 0.1621], ["Er", 0.4348, 0.0011, 0.9619], ["N", 0.6762, 0.5253, 0.0419], ["O", 0.5533, 0.8594, 0.6221], ["Er", 0.4543, 0.9245, 0.3208], ["Er", 0.2367, 0.7033, 0.3235], ["N", 0.0772, 0.7718, 0.5391], ["Er", 0.4332, 0.6982, 0.5696], ["O", 0.9334, 0.5913, 0.0501], ["O", 0.7617, 0.3953, 0.5217], ["Er", 0.3044, 0.7489, 0.0538], ["N", 0.9962, 0.2819, 0.3026], ["Er", 0.071, 0.3468, 0.8053], ["O", 0.0799, 0.0745, 0.2069], ["N", 0.9941, 0.2971, 0.6312], ["Ba", 0.9753, 0.8777, 0.1036], ["Er", 0.9658, 0.7569, 0.4027], ["Er", 0.1666, 0.2163, 0.319], ["N", 0.6871, 0.4736, 0.7853], ["Er", 0.5955, 0.8545, 0.076], ["O", 0.5208, 0.0099, 0.1526], ["O", 0.9524, 0.5359, 0.4151], ["Er", 0.2873, 0.4999, 0.8062], ["Ba", 0.5651, 0.3133, 0.8913], ["N", 0.7015, 0.7153, 0.8374], ["O", 0.8042, 0.7147, 0.5595], ["Er", 0.2099, 0.9543, 0.2071], ["O", 0.815, 0.0468, 0.2124], ["N", 0.7572, 0.1925, 0.7418], ["Er", 0.7461, 0.8724, 0.2747], ["Er", 0.6292, 0.3942, 0.1745], ["N", 0.097, 0.809, 0.2723], ["Ba", 0.4925, 0.606, 0.2792], ["N", 0.9014, 0.3709, 0.877], ["N", 0.9871, 0.7871, 0.8474], ["N", 0.4723, 0.7615, 0.983], ["Er", 0.8189, 0.3609, 0.7127], ["O", 0.552, 0.1383, 0.5965], ["O", 0.2697, 0.0713, 0.6343], ["Er", 0.4328, 0.0001, 0.6012], ["Er", 0.8046, 0.5323, 0.9083], ["Ba", 0.4093, 0.2091, 0.159], ["Ba", 0.0412, 0.4902, 0.2162], ["N", 0.0374, 0.9808, 0.6712], ["O", 0.2197, 0.3184, 0.4499], ["O", 0.0909, 0.0933, 0.4533], ["Er", 0.668, 0.6247, 0.6832], ["O", 0.4991, 0.6586, 0.7462], ["Er", 0.1587, 0.217, 0.5876], ["Er", 0.1624, 0.9428, 0.5359], ["O", 0.3613, 0.8762, 0.4904], ["O", 0.7003, 0.5155, 0.2813], ["O", 0.2239, 0.3166, 0.1689], ["Er", 0.9333, 0.3463, 0.4608], ["O", 0.3438, 0.8156, 0.231], ["O", 0.3475, 0.6182, 0.4324], ["O", 0.3153, 0.0587, 0.2991], ["Er", 0.6532, 0.1151, 0.2306], ["Ba", 0.3928, 0.4034, 0.5325], ["O", 0.4177, 0.4675, 0.9238], ["O", 0.8212, 0.7083, 0.3057], ["O", 0.8383, 0.1664, 0.4754], ["Ba", 0.1318, 0.5539, 0.5667], ["O", 0.2317, 0.6373, 0.9436], ["O", 0.9294, 0.0058, 0.9337], ["Er", 0.8022, 0.8582, 0.8963], ["O", 0.3256, 0.57, 0.6458], ["Ba", 0.8053, 0.1685, 0.959], ["Er", 0.6465, 0.0546, 0.7391], ["O", 0.1731, 0.405, 0.9511], ["Er", 0.0615, 0.6255, 0.9095], ["O", 0.2628, 0.9304, 0.0305], ["O", 0.6395, 0.2361, 0.0915], ["Er", 0.0733, 0.9684, 0.8398], ["Er", 0.7196, 0.88, 0.5335], ["O", 0.2587, 0.5996, 0.1803], ["N", 0.6275, 0.9669, 0.9115], ["Er", 0.9458, 0.8124, 0.6688], ["N", 0.786, 0.949, 0.675], ["Er", 0.2978, 0.1651, 0.7944], ["O", 0.4307, 0.9913, 0.7839], ["O", 0.5873, 0.615, 0.5103], ["O", 0.5811, 0.7993, 0.2557], ["O", 0.1044, 0.5301, 0.7694], ["O", 0.6185, 0.2576, 0.3299], ["Er", 0.2983, 0.4595, 0.0696], ["Er", 0.939, 0.0897, 0.3362], ["Er", 0.6759, 0.2334, 0.4926], ["Er", 0.7831, 0.6335, 0.1459], ["O", 0.1309, 0.1531, 0.8536], ["Ba", 0.0722, 0.2316, 0.0546], ["Er", 0.9006, 0.1032, 0.6382], ["O", 0.6217, 0.9845, 0.3782], ["N", 0.7713, 0.816, 0.0877], ["O", 0.8644, 0.9137, 0.4062], ["Er", 0.7586, 0.5703, 0.4324], ["Er", 0.5514, 0.595, 0.9252], ["O", 0.3936, 0.1727, 0.944], ["Er", 0.5453, 0.8224, 0.8066], ["N", 0.2632, 0.3252, 0.7084]]}, "run_times": ["r²SCAN and HSE06 on the channel's crystal in our DFT code (4 atoms): 11 s on 16 vCPUs (Intel Xeon).", "melt, quench and vibrations of the glass with PET-MAD, 6 runs (100 atoms): 1,430 to 2,429 s each on 4 vCPUs (AMD EPYC).", "r²SCAN relaxation of the glass in our DFT code, 6 runs (100 atoms): 231 to 863 s each on 16 vCPUs (Intel Xeon).", "levels of the glass in our DFT code, once with HSE06 and twice with dielectric-dependent PBE0, 6 runs (100 atoms): 412 to 909 s each on 16 vCPUs (Intel Xeon).", "melt and quench of the insulator on the channel with PET-MAD, 10 runs (278 atoms): 721 to 1,579 s each on 16 vCPUs (AMD EPYC, Intel Xeon).", "r²SCAN relaxation of the stack in our DFT code, 10 runs (368 atoms): 763 to 2,109 s each on 16 vCPUs (Intel Xeon)."]}